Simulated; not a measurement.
{"formula": "Sn5TeSe4", "space_group": "C2/m", "property": "surface energy and work function", "of": {"face": "(0 1 0)", "termination": "Sn5TeSe4, with Sn5TeSe4 at 2.14 Å beneath it as cut"}, "method": {"name": "r²SCAN+rVV10 on a slab", "program": "dft", "known_error": "In our r²SCAN tests, work functions were 0.2 eV too low on average and up to 0.7 (37 faces of 16 crystals), and five elements' mean surface energies within 21% of measurement; compounds' are untested."}, "notes": ["The surface stress is rough: in our test on one face of a metal, it went from 0.8 to 1.9 N/m with the mesh and the thickness.", "The cut breaks 12.3 Sn–Se (2.97 to 3.03 Å) and 3.1 Sn–Te (3.13 Å) bonds per nm², for the two new faces together.", "The slab is bare and stoichiometric. A learned potential (PET-OMat) chose its cut and starting positions, from which r²SCAN+rVV10 relaxed it. A reconstruction may have been missed, and no other thickness was tried.", "The values leave out spin–orbit coupling.", "The remaining notes are on the crystal's structure and ground state.", "The ground state's two gaps alone don't show whether spin–orbit coupling has inverted the bands."], "caution": "The crystal's structure or ground state is in some doubt; see the notes after the results.", "structure": {"cell": {"a": 14.183, "b": 4.281, "c": 10.487, "beta": 119.41}, "sites": [["Sn", "2a", 0, 0, 0], ["Sn", "4i", 0.2036, 0, 0.8088], ["Sn", "4i", 0.3947, 0, 0.6088], ["Te", "2c", 0, 0, 0.5], ["Se", "4i", 0.2032, 0, 0.2926], ["Se", "4i", 0.4067, 0, 0.1067]], "relaxed_in": "r²SCAN+rVV10", "starting_structure": "a calculated one from the Alexandria database", "slab": {"atoms": 50, "thickness_A": 10.7, "surface_cell": {"a": 10.49, "b": 12.85, "gamma": 74.1}}}, "values": {"surface_energy_J_per_m2": 0.5, "work_function_eV": 4.28, "tensile_surface_stress_averaged_over_directions_N_per_m": 0.5, "outer_atoms_move_out_from_slab_middle_A": {"Sn": {"least": -0.15, "greatest": -0.04}, "Te": 0.13, "Se": -0.18}}, "ground_state": {"method": "r²SCAN+rVV10", "program": "dft", "energy_above_hull_meV_per_atom": 40, "magnetic_order": "none"}, "notes_on_the_results": {"notes": ["The remaining notes are on the crystal's structure and ground state.", "The ground state's bands, in r²SCAN+rVV10, touch or overlap only slightly, and that functional can close a real gap."]}, "run_times": {"this_property": ["The learned potential PET-OMat, first guess at the structure, which DFT may not use (10 atoms): 6 s on 4 vCPUs (AMD EPYC).", "The learned potential PET-OMat, screening and relaxations of candidate slabs, 3 runs (at most 128 atoms): from 49 s (1 face) to 3.3 min (18 faces) on 16 vCPUs, summing to 5.0 min.", "r²SCAN+rVV10 relaxation in a fixed cell, 3 runs (cell with vacuum): from 56 s (50 atoms, 12 k-points, 7 steps) to 2.0 min (40 atoms, 16 k-points, 8 steps) on 16 vCPUs, summing to 3.9 min.", "r²SCAN+rVV10 single point, 6 runs: from 36 s (10 atoms, 858 k-points) to 2.1 min (10 atoms, 930 k-points) on 16 vCPUs, summing to 7.4 min.", "r²SCAN+rVV10 single point with band energies, 2 runs (40 atoms, cell with vacuum): 68 s (39 k-points, bands at 15 k-points) and 4.1 min (36 k-points, bands at 14 k-points) on 16 vCPUs.", "Together these used 5.8 vCPU-hours.", "These runs were for 3 cuts of its faces together."]}}